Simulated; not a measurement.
{"formula": "NH4PO2N2H4", "space_group": "P2_1/c", "property": "electric field gradients and quadrupole couplings", "method": {"name": "r²SCAN+rVV10", "program": "dft", "known_error": "In our tests on 74 crystals, 83 quadrupole couplings of various elements lay typically 10% from the measured ones, and within 25% four times in five, though small ones can be far off."}, "notes": ["The gradients are for atoms at rest. Vzz is the tensor's principal value of largest size. A coupling is the size of eQVzz/h, for the isotope's tabulated quadrupole moment Q (Stone, IAEA, INDC(NDS)-0833, 2021). A site's number counts its element's sites in the structure's order.", "Our tests had no ²H, and no ¹⁴N in a molecule. Where water or a CH₃, NH₃ or NH₄ group turns, a measured coupling is an average, and can be far smaller.", "The remaining notes are on the crystal's structure and ground state.", "In a crystal of molecules, the gap in r²SCAN+rVV10 was typically 35 to 45% narrower than by G₀W₀ in our tests."], "values": {"sites": {"P": {"Vzz_1e21_V_per_m2": -1.92, "asymmetry": 0.57}, "O1": {"Vzz_1e21_V_per_m2": 7.77, "asymmetry": 0.13, "isotope": "17O", "quadrupole_coupling_size_MHz": 4.81, "highest_NQR_line_MHz": 1.44}, "O2": {"Vzz_1e21_V_per_m2": 7.62, "asymmetry": 0.27, "isotope": "17O", "quadrupole_coupling_size_MHz": 4.72, "highest_NQR_line_MHz": 1.39}, "N1": {"Vzz_1e21_V_per_m2": -8.04, "asymmetry": 0.11, "Vzz_axis": "at 78° to the line to its nearest atom, an H", "isotope": "14N", "quadrupole_coupling_size_MHz": 3.97, "highest_NQR_line_MHz": 3.09}, "N2": {"Vzz_1e21_V_per_m2": -0.47, "asymmetry": 0.6, "Vzz_axis": "towards a neighbouring H", "isotope": "14N", "quadrupole_coupling_size_MHz": 0.234, "highest_NQR_line_MHz": 0.211}, "N3": {"Vzz_1e21_V_per_m2": -7.14, "asymmetry": 0.03, "Vzz_axis": "at 72° to the line to its nearest atom, an H", "isotope": "14N", "quadrupole_coupling_size_MHz": 3.53, "highest_NQR_line_MHz": 2.68}, "H1": {"Vzz_1e21_V_per_m2": 3.55, "asymmetry": 0.14, "isotope": "2H", "quadrupole_coupling_size_MHz": 0.245, "highest_NQR_line_MHz": 0.192}, "H2": {"Vzz_1e21_V_per_m2": 2.67, "asymmetry": 0.01, "isotope": "2H", "quadrupole_coupling_size_MHz": 0.185, "highest_NQR_line_MHz": 0.139}, "H3": {"Vzz_1e21_V_per_m2": 2.51, "asymmetry": 0.01, "isotope": "2H", "quadrupole_coupling_size_MHz": 0.173, "highest_NQR_line_MHz": 0.13}, "H4": {"Vzz_1e21_V_per_m2": 3.2, "asymmetry": 0.15, "isotope": "2H", "quadrupole_coupling_size_MHz": 0.221, "highest_NQR_line_MHz": 0.174}, "H5": {"Vzz_1e21_V_per_m2": 2.67, "asymmetry": 0.02, "isotope": "2H", "quadrupole_coupling_size_MHz": 0.185, "highest_NQR_line_MHz": 0.139}, "H6": {"Vzz_1e21_V_per_m2": 3.33, "asymmetry": 0.12, "isotope": "2H", "quadrupole_coupling_size_MHz": 0.23, "highest_NQR_line_MHz": 0.179}, "H7": {"Vzz_1e21_V_per_m2": 3.18, "asymmetry": 0.17, "isotope": "2H", "quadrupole_coupling_size_MHz": 0.22, "highest_NQR_line_MHz": 0.174}, "H8": {"Vzz_1e21_V_per_m2": 2.36, "asymmetry": 0.0, "isotope": "2H", "quadrupole_coupling_size_MHz": 0.163, "highest_NQR_line_MHz": 0.122}}}, "structure": {"cell": {"a": 6.895, "b": 8.223, "c": 8.935, "beta": 112.26}, "sites": [["P", "4e", 0.2043, 0.1621, 0.4272], ["O", "4e", 0.0283, 0.7037, 0.1319], ["O", "4e", 0.3444, 0.1937, 0.9379], ["N", "4e", 0.2304, 0.0299, 0.2958], ["N", "4e", 0.2396, 0.6307, 0.4597], ["N", "4e", 0.2947, 0.0724, 0.6085], ["H", "4e", 0.1274, 0.5641, 0.7601], ["H", "4e", 0.1579, 0.6789, 0.5254], ["H", "4e", 0.1614, 0.6607, 0.3388], ["H", "4e", 0.2096, 0.5276, 0.1144], ["H", "4e", 0.2527, 0.5054, 0.469], ["H", "4e", 0.3088, 0.1472, 0.7033], ["H", "4e", 0.381, -0.0085, 0.3222], ["H", "4e", 0.3927, 0.6751, 0.5002]], "relaxed_in": "r²SCAN+rVV10", "starting_structure": "a calculated one from the Materials Project"}, "ground_state": {"method": "r²SCAN+rVV10", "program": "dft", "energy_above_hull_meV_per_atom": 0, "magnetic_order": "none"}, "notes_on_the_results": {"notes": ["By Löwdin's projections, N1's p orbital along the axis of Vzz holds 1.81 electrons, and the two across it 1.34 each on average; N2's p orbital along the axis of Vzz holds 1.43 electrons, and the two across it 1.42 each on average; N3's p orbital along the axis of Vzz holds 1.76 electrons, and the two across it 1.35 each on average. These counts move charge from anions to cations, so they compare only between sites with like neighbours, and to about 0.03 electron. In our tests such counts followed large changes of a gradient, but not always those of about 10%."]}, "run_times": {"this_property": ["r²SCAN+rVV10 single point with electric field gradients (56 atoms, 90 k-points): 17 s on 16 vCPUs (AMD EPYC).", "r²SCAN+rVV10 single point (56 atoms, 90 k-points): 24 s on 16 vCPUs (AMD EPYC).", "Together these used 11 vCPU-minutes."]}}